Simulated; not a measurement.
{"material": "amorphous Ge₃₀Si₁₅Se₄₉.₅S₅.₅", "family": "chalcogenide glasses", "design": {"Ge": 30, "As": 0, "Sb": 0, "Si": 15, "Ga": 0, "chalcogens": {"Se": 90, "S": 10}}, "nominal_atomic_percent": {"Ge": 30, "Si": 15, "Se": 49.5, "S": 5.5}, "method": "A learned potential (a NEP fitted to r²SCAN-D3) cooled 16 melts of about 400 atoms from 1400 K at 0.5 K/ps in LAMMPS. The melts were cooled under 0.1 GPa, which was then released. The densities and neighbours are the potential's, at 300 K, over the 16 that stayed amorphous. The mean coordination counts an atom's neighbours, which lie within 1.18 times the sum of the covalent radii. The neighbours are counted in the same way. The rest are means over small cells, which the potential quenched faster. r²SCAN-D3 in the DFT code relaxed the atoms without spin, in a cell whose volume the potential had set, and HSE06 was run on the result. A gap lies between a cell's highest filled and lowest empty levels at Γ. The gap without tail states leaves about four orbitals per hundred atoms out of each band. The formation energy is from the elements' crystals, with no correction. The quench is many orders of magnitude faster than any real melt's, and the glass has no hydrogen or pores, so a deposited film may be denser or lighter. This composition may crystallise or unmix when it is really melted. In tests r²SCAN-D3 lowered the potential's resting cells by 20 to 75 meV/atom, so the potential's structures are approximate.", "check_against_measurements": {"summary": "This method's density was compared with 44 bulk chalcogenide glasses. It was 5% low on average and 12% low at worst, and a change between any two was off by 4.4% (root mean square). Between like glasses of one series it did no better than keeping the volume of an atom constant. The error follows the composition, for a reason that is unchecked. Ge–As–Se glasses with at most 25% Ge and at least 60% Se were 6 to 10% too light and GeS₂ 12%, while selenides with 33 to 40% Ge were within 2%, glasses with Ga within about 3%, and tellurides 0 to 5% too light. The number density is the same quantity over the known mean mass, so it has the same errors. No deposited film was compared, and nor was any gap, formation energy or coordination number.", "properties": {"density": {"bar": "met", "least_change_taken_as_resolved": "13%"}, "number density": {"bar": "met", "least_change_taken_as_resolved": "13%"}}}, "density_g_per_cm3": {"mean": 3.895, "standard_error": 0.016}, "atoms_per_nm3": {"mean": 35.088, "standard_error": 0.143}, "mean_coordination": {"mean": 2.897, "standard_error": 0.005}, "formation_energy_ev_per_atom": {"mean": -0.232, "standard_error": 0.005}, "r2scan_gap_ev": {"mean": 1.048, "standard_error": 0.109}, "r2scan_gap_without_tail_states_ev": {"mean": 1.852, "standard_error": 0.047}, "hse06_gap_ev": {"mean": 1.413, "standard_error": 0.114}, "hse06_gap_without_tail_states_ev": {"mean": 2.269, "standard_error": 0.047}, "each_glass_density_g_per_cm3": [3.984, 3.971, 3.95, 3.859, 3.784, 3.844, 3.914, 3.876, 3.927, 3.853, 3.899, 3.809, 3.855, 3.938, 3.859, 4.003], "neighbours": {"Ge": {"Ge": {"number": 1.32, "distance_angstrom": 2.547}, "Si": {"number": 0.051, "distance_angstrom": 2.415}, "S": {"number": 0.08, "distance_angstrom": 2.341}, "Se": {"number": 2.102, "distance_angstrom": 2.513}}, "Si": {"Ge": {"number": 0.101, "distance_angstrom": 2.415}, "Si": {"number": 0.058, "distance_angstrom": 2.372}, "S": {"number": 0.586, "distance_angstrom": 2.143}, "Se": {"number": 3.256, "distance_angstrom": 2.295}}, "S": {"Ge": {"number": 0.435, "distance_angstrom": 2.341}, "Si": {"number": 1.599, "distance_angstrom": 2.143}}, "Se": {"Ge": {"number": 1.274, "distance_angstrom": 2.513}, "Si": {"number": 0.987, "distance_angstrom": 2.295}}}, "small_cells": {"asked": 6, "relaxed": 6, "with_hse06": 6, "whose_relaxation_ended_early": 0, "with_crystalline_order": 0}, "run_times": ["a learned potential's quench at 0.5 K/ps in LAMMPS, 4 melts to a run, 4 runs (400 atoms): 7,308 to 13,589 s each on 4 vCPUs (AMD EPYC).", "a learned potential's quench of 6 small cells in LAMMPS (79 atoms): 522 s on 4 vCPUs (AMD EPYC).", "r²SCAN-D3 relaxation, 6 runs (79 to 81 atoms): 134 to 366 s each on 16 vCPUs (AMD EPYC, Intel Xeon).", "r²SCAN-D3 single point, 6 runs (79 to 81 atoms): 14 to 17 s each on 16 vCPUs (AMD EPYC, Intel Xeon).", "HSE06 single point, 6 runs (79 to 81 atoms): 28 to 45 s each on 16 vCPUs (AMD EPYC, Intel Xeon)."]}